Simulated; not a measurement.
{"formula": "NiSbF", "space_group": "Pmn2_1", "property": "magnetic ground state among collinear orders", "method": {"name": "r²SCAN", "program": "dft", "known_error": "On oxides and halides that come out as metals without a U in our tests, it told rightly whether a magnet has a net moment or is an antiferromagnet in 25 of 44, and gave moments to 32 of 38 that have no magnetic order. Its competing phases and elements may have used any of our builds. Put on one zero, their energies agreed within 0.13 meV per atom in nine of ten, but about one magnetic run in fifty ended in another state."}, "notes": ["The moments are spins alone, and a site's is that within a sphere whose radius is about 0.4 of its atom's shortest bond.", "The values with spin–orbit coupling rest on a further run, with no atom moved and the spins started along c. All the others leave it out.", "Plain r²SCAN's moments in the antiferromagnetic metals that we tested were about right where the measured ones are large, but 1 to 2 μB too high where those are about 2 μB or less. Plain r²SCAN also gives moments, small or large, to many metals that have no magnetic order.", "Without a U, r²SCAN can turn an insulating oxide or halide with moments into a metal."], "caution": "Some of these results are doubtful; see the notes after them.", "values": {"magnetic_order": "antiferromagnetic", "kind_of_order_is_decided_in_this_method": true, "net_moment_μB_per_formula_unit": 0.0, "site_moments_μB": {"Ni": [1.09, -1.09], "Sb": [0.04, -0.04]}, "with_spin_orbit": {"sizes_of_spin_moments_μB": {"Ni": 1.09}}, "without_it_on_the_same_k_points": {"sizes_of_spin_moments_μB": {"Ni": 1.09}}, "list_of_orders": [{"order": "the ground state's order (spins opposed in none of the Ni–Ni pairs at 3.53 Å, all at 3.74 Å, none at 4.70 Å, all at 4.74 Å and none at 6.03 Å)", "energy_meV_per_magnetic_atom": -30}, {"order": "spins opposed in none of the Ni–Ni pairs at 3.53 Å, none at 3.74 Å, none at 4.70 Å, all at 4.74 Å and all at 6.03 Å", "energy_meV_per_magnetic_atom": -18.5}, {"order": "spins opposed in none of the Ni–Ni pairs at 3.53 Å, all at 3.74 Å, none at 4.70 Å, none at 4.74 Å and all at 6.03 Å", "energy_meV_per_magnetic_atom": -4.6}, {"order": "parallel spins", "energy_meV_per_magnetic_atom": 0}, {"order": "spins opposed in all of the Ni–Ni pairs at 3.53 Å, half at 3.74 Å, all at 4.70 Å, half at 4.74 Å and none at 6.03 Å", "energy_meV_per_magnetic_atom": 4.8}]}, "structure": {"cell": {"a": 3.547, "b": 6.05, "c": 4.73}, "sites": [["Ni", "2a", 0, 0.1865, 0], ["Sb", "2a", 0, 0.5724, 0.2392], ["F", "2a", 0, 0.946, 0.7081]], "relaxed_in": "r²SCAN", "starting_structure": "a calculated one from the Open Quantum Materials Database"}, "ground_state": {"method": "r²SCAN", "program": "dft", "energy_above_hull_meV_per_atom": 446}, "notes_on_the_results": {"notes": ["By their coarse meshes of k-points, the list's energies can be several meV off.", "The crystal's relaxation moved far from the starting structure.", "Spins are parallel out to 3.55 Å, and opposed in all of the Ni–Ni pairs at 3.72 Å and in none at 4.73 Å. The spins form alternating (001) layers, 2.4 Å apart.", "This is the lowest state found from 11 collinear starts. The list's distances and energies, per Ni, are from rougher runs with fewer k-points, on the structure relaxed from parallel spins. With the two compared states relaxed and with the full k-points, this state lies 34 meV per Ni below parallel spins. The list leaves out further states, from +0.1 up."]}}